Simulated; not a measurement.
{"formula": "TlAlO2", "space_group": "Fd-3m", "property": "Bader charges", "method": {"name": "r²SCAN, with Bader's analysis of the density", "program": "our DFT code", "known_error": "In our tests on over 100 crystals, our DFT code's and VASP's mean charges of an element differed by 0.01 e in the median, and by about 0.3 e at most, in perchlorates, where our DFT code's match a calculation with all the electrons."}, "notes": ["A Bader charge is not an oxidation state: in a salt it's usually smaller, and in an alloy it also counts how the atoms share the space.", "Our own script averages the atoms' charges, and gives any maximum of the density on a bond between two like atoms of a non-metal or metalloid to those atoms.", "The values leave out spin–orbit coupling.", "The remaining notes are on the crystal's structure and ground state.", "A real form can lie above another if it is made at high pressure or temperature. DFT can also misrank two forms, as r²SCAN puts rutile above anatase, and hcp Co above bcc.", "The gap in r²SCAN is typically 20 to 30% too narrow, by our tests.", "With spin–orbit coupling a gap in r²SCAN is usually too narrow, so it needn't be nearer the real one than the gap without."], "caution": "The crystal's structure or ground state is in some doubt; see the notes after the results.", "values": {"mean_charges_e": {"Tl": 0.74, "Al": 2.57, "O": -1.65}, "mean_basin_volumes_Å3": {"Tl": 27.3, "Al": 3.3, "O": 16.7}}, "structure": {"origin_choice": 2, "cell": {"a": 7.997}, "sites": [["Tl", "8a", 0.125, 0.125, 0.125], ["Al", "8b", 0.375, 0.375, 0.375], ["O", "16d", 0.5, 0.5, 0.5]], "relaxed_in": "r²SCAN", "starting_structure": "a measured one from the Crystallography Open Database"}, "ground_state": {"method": "r²SCAN", "program": "our DFT code", "energy_above_hull_meV_per_atom": 58, "magnetic_order": "none"}, "notes_on_the_results": {"notes": ["The remaining notes are on the crystal's structure and ground state.", "Its volume ends 7% larger than in the measured structure from which it began, which is beyond the usual error.", "The crystal's relaxation began in space group R-3m with 8 atoms in the primitive cell, and ended within 0.03 Å of the higher symmetry of space group Fd-3m.", "The crystal lies 58 meV per atom above another structure of this formula, one from Alexandria in space group R32."]}, "run_times": {"this_property": ["Our DFT code, r²SCAN single point with Bader charges (8 atoms, 7×7×7 k-mesh): 9 s on 4 vCPUs (AMD EPYC)."]}}